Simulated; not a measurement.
{"formula": "Sc5CSe5", "space_group": "C2/m", "property": "electric field gradients and quadrupole couplings", "method": {"name": "r²SCAN", "program": "dft", "known_error": "In our tests on 74 crystals, 83 quadrupole couplings of various elements lay typically 10% from the measured ones, and within 25% four times in five, though small ones can be far off."}, "notes": ["The gradients are for atoms at rest. Vzz is the tensor's principal value of largest size. A coupling is the size of eQVzz/h, for the isotope's tabulated quadrupole moment Q (Stone, IAEA, INDC(NDS)-0833, 2021). A site's number counts its element's sites in the structure's order."], "caution": "Some of these results are doubtful; see the notes after them.", "values": {"sites": {"Sc1": {"Vzz_1e21_V_per_m2": 0.74, "asymmetry": 0.2, "Vzz_axis": "towards a neighbouring Se", "isotope": "45Sc", "quadrupole_coupling_size_MHz": 3.96, "highest_NQR_line_MHz": 0.845}, "Sc2": {"Vzz_1e21_V_per_m2": -2.19, "asymmetry": 0.92, "Vzz_axis": "towards a neighbouring C", "isotope": "45Sc", "quadrupole_coupling_size_MHz": 11.6, "highest_NQR_line_MHz": 2.26}, "Sc3": {"Vzz_1e21_V_per_m2": -1.69, "asymmetry": 0.06, "Vzz_axis": "towards a neighbouring C", "isotope": "45Sc", "quadrupole_coupling_size_MHz": 9.01, "highest_NQR_line_MHz": 1.93}, "C": {"Vzz_1e21_V_per_m2": 1.67, "asymmetry": 0.19}, "Se1": {"Vzz_1e21_V_per_m2": 6.14, "asymmetry": 0.95}, "Se2": {"Vzz_1e21_V_per_m2": -3.86, "asymmetry": 0.05}, "Se3": {"Vzz_1e21_V_per_m2": -2.28, "asymmetry": 0.58}}}, "structure": {"cell": {"a": 11.896, "b": 5.328, "c": 7.455, "beta": 108.79}, "sites": [["Sc", "2a", 0, 0, 0], ["Sc", "4i", 0.354, 0, 0.1507], ["Sc", "4i", 0.3544, 0, 0.7036], ["C", "2b", 0, 0.5, 0], ["Se", "2d", 0, 0.5, 0.5], ["Se", "4i", 0.1655, 0, 0.8276], ["Se", "4i", 0.1758, 0, 0.3316]], "relaxed_in": "r²SCAN", "starting_structure": "a calculated one from the Alexandria database"}, "ground_state": {"method": "r²SCAN", "program": "dft", "energy_above_hull_meV_per_atom": 43, "magnetic_order": "none"}, "notes_on_the_results": {"notes": ["At C, Se1, Se2 and Se3, a coarser mesh of k-points may change the gradient by up to a quarter, or by 0.04 × 10²¹ V/m² where it is small.", "Where the asymmetry is near 1, Vzz's sign and axis say little.", "The remaining notes are on the crystal's structure and ground state.", "The ground state's Fermi level lies about 0.7 eV above a gap of about 0.5 eV, with 1 electron between them for every 11 atoms."]}, "run_times": {"this_property": ["r²SCAN single point with electric field gradients, 2 runs (11 atoms): 12 s (480 k-points) and 21 s (972 k-points) on 16 vCPUs (AMD EPYC)."]}}